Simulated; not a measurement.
{"formula": "AuAsOS", "space_group": "P2_1", "property": "point defect", "of": {"defect": "N on S's site", "site": ["S", "2a", 0.2229, 0.2003, 0.8141]}, "method": {"name": "HSE06 supercell at one k-point, with the atoms held where r²SCAN left them after a search in PBEsol, and corrected for its size", "program": "VASP 6.6.1, with our DFT code for the band gap and the permittivities, and pydefect 0.10.1 for the correction", "known_error": "Only two deep acceptors' levels were checked, which were 0.06 and 0.13 eV deeper than measured; it binds localised holes less deeply than our study in r²SCAN, by up to 2 eV in the widest gaps."}, "notes": ["Only the nearest neighbours are listed, so longer bonds may be left out.", "The remaining notes are on the crystal's structure and ground state.", "In our tests on compounds of Rh, Ir, Pd, Pt or Au with oxygen or a halogen, the gap in r²SCAN was typically 30 to 50% narrower than HSE06's, which may itself be too wide.", "With spin–orbit coupling a gap in r²SCAN is usually too narrow, so it needn't be nearer the real one than the gap without."], "caution": "Some of these results are doubtful; see the notes after them.", "values": {"host_band_gap_eV": 2.87, "stable_charges": [0, -1], "further_charges_may_be_stable": true, "transition_levels": [{"charges": "0/-1", "above_valence_band_eV": 1.2, "below_conduction_band_eV": 1.67}]}, "structure": {"cell": {"a": 6.607, "b": 4.559, "c": 12.325, "beta": 98.16}, "sites": [["Au", "2a", 0.0544, 0, 0.1866], ["Au", "2a", 0.3406, 0.2102, -0.0003], ["As", "2a", 0.0335, 0.7502, 0.5926], ["As", "2a", 0.452, 0.3899, 0.7046], ["O", "2a", 0.0804, -0.077, 0.466], ["O", "2a", 0.2971, 0.6286, 0.6151], ["S", "2a", 0.2229, 0.2003, 0.8141], ["S", "2a", 0.3598, 0.2465, 0.1874]], "relaxed_in": "r²SCAN", "starting_structure": "a calculated one from the Open Quantum Materials Database"}, "ground_state": {"method": "r²SCAN", "program": "our DFT code", "energy_above_hull_meV_per_atom": 65, "magnetic_order": "none"}, "notes_on_the_results": {"notes": ["Charges from +1 to −1 were calculated, in a supercell of 64 atoms whose images lie 11.3 Å apart. There, at one mean-value k-point, away from Γ, VASP relaxed ten defect structures with PBEsol, and then, with r²SCAN, the best at each charge that the defect held. A relaxation stops, often at its first step in the second functional, once it is predicted to gain under 4 meV more in the first or 8 meV in the second, and that gain is counted. One that runs out of steps may have up to 50 meV left. The size correction (after Kumagai and Oba) uses a static permittivity of 6.1 to 8.6 by axis. Of two sites it is on the one that is lowest at a charge of −1, by 0.12 eV in PBEsol. Its other charges were started only there, and on another site its levels may differ.", "VASP then ran HSE06 on four of the defect's structures and on the perfect cell, with the atoms held. Those are the states that were stable in r²SCAN or might become so, and the hybrid hasn't tested any other charge. The valence-band top is the perfect cell's highest level, moved by r²SCAN's step from its k-point to the true top, and the gap of 2.9 eV is HSE06's by our DFT code. These values leave out spin–orbit coupling, which narrows the ground state's gap by 0.14 eV.", "As the Fermi level rises through the gap, the defect's charge goes from 0 to −1. (0/−1) lies 1.20 eV above the valence-band top and 1.67 eV below the conduction-band bottom. No positive state was found to be stable in the gap (but no starting structure put a second hole into the first one's distortion).", "Counting from the valence-band top, the study from r²SCAN's energies, in the same gap, has (0/−1) at 1.23 eV. That study's energy at a charge of 0 isn't plain r²SCAN's, whose self-interaction tends to spread a carrier. The trapped hole's energy is taken from its orbital, as calculated in the same structure without that carrier.", "At a charge of −1, it has 1 As at 1.76 Å and 2 Au at 2.02 Å, where S had 2 Au at 2.28 to 2.31 Å and 1 As at 2.33 Å, and lies 0.6 Å off the site. At a charge of 0, with one unpaired electron and 57% of the atoms' spin on one N, it has 1 As at 1.80 Å and 2 Au at 2.00 Å, where S had 2 Au at 2.28 to 2.31 Å and 1 As at 2.33 Å, and lies 0.9 Å off the site.", "With self-interaction taken out, the study in r²SCAN traps a hole 1.23 eV from the valence-band top, at a charge of 0. Methods can differ by half an eV or more on such a carrier, even on one structure.", "HSE06 often makes so wide a gap too narrow, by a few tenths of an eV or, in the widest, by over 2 eV, so levels may lie further from one edge or both than is given, and one just inside the true gap may be missed.", "The remaining notes are on the crystal's structure and ground state.", "The crystal's relaxation moved far from the starting structure."]}, "run_times": {"this_property": ["Our DFT code, r²SCAN single point (16 atoms, 32 k-points): 29 s on 4 vCPUs (Intel Xeon).", "Our DFT code, HSE06 single point with band energies (16 atoms, 32 k-points, bands at 6 k-points): 2.5 min on 16 vCPUs (AMD EPYC).", "Our DFT code, r²SCAN single point with band energies (16 atoms, 70 k-points, bands at 4 k-points): 69 s on 4 vCPUs (Intel Xeon).", "Our DFT code, r²SCAN DFPT Γ-point phonons, permittivity and Born charges with their ground state (16 atoms, 40 k-points, further k-points of its own for the field's response): 53 s on 16 vCPUs (AMD EPYC).", "pydefect, finite-size charge corrections, 17 runs: 2 to 4 s each on 4 vCPUs, summing to 46 s.", "Its runs, timed or not, include those on the perfect crystal, and the semilocal search for the defect's structures."]}}